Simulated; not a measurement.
{"formula": "Ba2La(CO3)3F", "space_group": "P2_1/m", "property": "electronic permittivity and Born charges", "method": {"name": "HSE06 perturbation theory, with the ions held, on the structure from r²SCAN", "program": "dft", "known_error": "In our tests of HSE06 on 19 crystals without moments, the electronic permittivity was typically 2% from the measured one, and at worst 35% too low."}, "notes": ["The indices and the reflectance, at normal incidence, hold well below the gap and above the vibrations, and the polarisability is by Clausius and Mossotti's relation. A single permittivity is a mean over directions, and the single index and the reflectance follow from the mean electronic permittivity. The principal indices are listed lowest first, and the birefringence is their spread.", "Tensors have x along a and y in the plane of a and b, and a Born tensor is that of the atom at its site's listed position, with a row for each direction of the field. An element's sites are numbered in the structure's order.", "The structure's stability wasn't tested in HSE06.", "The remaining notes are on the crystal's structure and ground state.", "The gap in r²SCAN is typically 20 to 30% too narrow, by our tests."], "structure": {"cell": {"a": 6.656, "b": 5.118, "c": 13.144, "beta": 102.64}, "sites": [["Ba", "2e", 0.2152, 0.25, 0.4251], ["Ba", "2e", 0.2742, 0.25, 0.0835], ["La", "2e", 0.2262, 0.25, 0.7384], ["C", "2e", 0.6681, 0.25, 0.372], ["C", "2e", 0.7459, 0.25, 0.0718], ["C", "2e", 0.7856, 0.25, 0.7734], ["O", "2e", 0.611, 0.25, 0.799], ["O", "2e", 0.8083, 0.25, 0.3171], ["O", "2e", 0.8664, 0.25, 0.0086], ["O", "4f", 0.1221, 0.5338, 0.2375], ["O", "4f", 0.3215, 0.5322, 0.8989], ["O", "4f", 0.4016, 0.5309, 0.6039], ["F", "2e", 0.9814, 0.25, 0.5711]], "relaxed_in": "r²SCAN", "starting_structure": "a calculated one from the Materials Project"}, "values": {"electronic_permittivity": 2.83, "refractive_index": 1.68, "principal_refractive_indices": [1.584, 1.724, 1.731], "birefringence": 0.147, "reflectance_below_the_gap": 0.065, "electronic_polarisability_Å3_per_formula_unit": 19.7, "electronic_permittivity_tensor": [[2.9, 0, -0.19], [0, 2.97, 0], [-0.19, 0, 2.6]], "born_charges_e": [{"site": "Ba1", "mean": 2.73, "tensor": [[2.75, 0, -0.11], [0, 2.54, 0], [-0.02, 0, 2.9]]}, {"site": "Ba2", "mean": 2.68, "tensor": [[2.74, 0, -0.03], [0, 2.78, 0], [-0.11, 0, 2.5]]}, {"site": "La", "mean": 4.17, "tensor": [[4.26, 0, 0.06], [0, 4.22, 0], [0.08, 0, 4.02]]}, {"site": "C1", "mean": 2.16, "tensor": [[2.19, 0, -1.17], [0, 3.26, 0], [-1.16, 0, 1.02]]}, {"site": "C2", "mean": 2.33, "tensor": [[2.19, 0, -1.45], [0, 3.4, 0], [-1.52, 0, 1.39]]}, {"site": "C3", "mean": 2.29, "tensor": [[3.38, 0, -0.82], [0, 2.97, 0], [-0.8, 0, 0.51]]}, {"site": "O1", "mean": -1.78, "tensor": [[-3.16, 0, 0.24], [0, -1.24, 0], [0.29, 0, -0.95]]}, {"site": "O2", "mean": -1.64, "tensor": [[-1.92, 0, 0.57], [0, -1.81, 0], [0.56, 0, -1.2]]}, {"site": "O3", "mean": -1.62, "tensor": [[-2.06, 0, 0.65], [0, -1.36, 0], [0.75, 0, -1.43]]}, {"site": "O4", "mean": -1.64, "tensor": [[-1.82, -0.37, 0.34], [-0.31, -2.09, 0.14], [0.33, 0.15, -1.0]]}, {"site": "O5", "mean": -1.75, "tensor": [[-1.35, 0.38, 0.35], [0.35, -2.43, -0.62], [0.32, -0.56, -1.46]]}, {"site": "O6", "mean": -1.61, "tensor": [[-1.42, 0.25, 0.38], [0.24, -2.27, -0.28], [0.37, -0.26, -1.14]]}, {"site": "F", "mean": -1.33, "tensor": [[-1.21, 0, -0.07], [0, -1.19, 0], [-0.13, 0, -1.59]]}]}, "ground_state": {"method": "r²SCAN", "program": "dft", "energy_above_hull_meV_per_atom": 0, "magnetic_order": "none"}, "run_times": {"this_property": ["HSE06 single point (32 atoms, 9 k-points): 18 s on 16 vCPUs (AMD EPYC).", "HSE06 DFPT permittivity and Born charges with their ground state (32 atoms, 9 k-points): 8.3 min on 16 vCPUs (AMD EPYC).", "Together these used 2.3 vCPU-hours."]}}